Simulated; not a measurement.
{"formula": "MnIn2Cr2S6", "space_group": "C2/m", "property": "plasma frequency and Fermi velocity", "method": {"name": "r²SCAN", "program": "The DFT code and BoltzTraP2 26.3.1", "known_error": "In our tests on 28 metals, its plasma frequencies missed the measured ones by 13% in the median and were mostly too high, most of all in the magnets Fe and FeSn, at 1.7 and 2.6 times the measured."}, "notes": ["BoltzTraP2 interpolated the bands from 5866 irreducible k-points. The sums over the Fermi surface are at 300 K, without spin–orbit coupling, averaged over magnetic domains. The plasma frequency is Drude's, unscreened. All electrons are taken to have one mean free path λ, which isn't calculated. Correlations that make electrons heavier are left out.", "These are the figures of the magnetic order that is given, and can change much with that order.", "The remaining notes are on the crystal's structure and ground state.", "Without a U, r²SCAN can turn an insulating sulfide or selenide with moments into a metal, as r²SCAN did GaV₄S₈ in our tests, though most such metals had no gap in HSE06 either.", "r²SCAN can give a metal moments that are too large, or that the real one lacks, and can choose the wrong order."], "caution": "Some of these results are doubtful; see the notes after them.", "structure": {"cell": {"a": 6.303, "b": 10.902, "c": 6.582, "beta": 108.51}, "sites": [["Mn", "2a", 0, 0, 0], ["In", "4h", 0, 0.1669, 0.5], ["Cr", "4g", 0, 0.3343, 0], ["S", "4i", 0.2627, 0, 0.7805], ["S", "8j", 0.2384, 0.1754, 0.2192]], "relaxed_in": "r²SCAN", "starting_structure": "a calculated one from the Alexandria database"}, "values": {"plasma_frequency_eV": 1.26, "rms_fermi_velocity_1e5_m_per_s": 3.41, "resistivity_times_mean_free_path_1e-16_ohm_m2": 121, "lowest_plasma_frequency_eV": 0.57, "highest_plasma_frequency_eV": 1.97, "resistivity_times_mean_free_path_along_best_axis_1e-16_ohm_m2": 52.2, "resistivity_times_mean_free_path_along_worst_axis_1e-16_ohm_m2": 424}, "ground_state": {"method": "r²SCAN", "program": "dft", "energy_above_hull_meV_per_atom": 120, "magnetic_order": "antiferromagnetic"}, "notes_on_the_results": {"notes": ["The plasma frequency is 1.97 eV at 2° from [10−1], 0.74 along b and 0.57 along [101], with a root mean square of 1.26. On their own k-mesh, these sums have 0.10 states per eV and atom at the Fermi level.", "The resistivity times λ is 52.2 × 10⁻¹⁶ Ω m² along [10−1], 302 along b and 424 at 2° from [101], with a harmonic mean of 121.", "In this method it has few carriers, whose number rests on a slight overlap of the bands, so these figures are only rough.", "The remaining notes are on the crystal's structure and ground state.", "In its magnetic order, a distortion strains the crystal by up to 0.2% and shifts atoms by up to 0.02 Å, which is averaged out in the structure that is given."]}, "run_times": {"this_property": ["r²SCAN single point with band energies, 24 runs (22 atoms, 224 k-points, spin-polarised): from 65 s (bands at 98 k-points) to 2.7 min (bands at 320 k-points) on 16 vCPUs, summing to 46 min.", "BoltzTraP2, band interpolation and Boltzmann transport, 4 runs (22 atoms, 10 bands): from 2 s (98 irreducible k-points) to 16 s (2,018 irreducible k-points) on 4 vCPUs (Intel Xeon), summing to 25 s.", "BoltzTraP2, band interpolation and Boltzmann transport (22 atoms, 10 bands, 5,866 irreducible k-points): 93 s on 32 vCPUs (AMD EPYC).", "Together these used 13 vCPU-hours."]}}